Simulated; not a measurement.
{"formula": "Co3Ga", "space_group": "Fm-3m", "property": "surface energy and work function", "of": {"face": "(1 1 0)", "termination": "Co3Ga, with Co3Ga at 2.01 Å beneath it as cut"}, "method": {"name": "r²SCAN on a slab", "program": "dft", "known_error": "In our r²SCAN tests on four faces of Fe and Ni, work functions were 0.25 to 1.0 eV too low, and Fe's mean surface energy matched measurement; other magnets' are untested."}, "notes": ["The slab was started in the crystal's magnetic order, and no other was tried at the face.", "The surface stress is rough: in our test on one face of a metal, it went from 0.8 to 1.9 N/m with the mesh and the thickness.", "The moments are sizes, for each element's outermost atoms, however deep those lie. Each is within a sphere whose radius is about 0.4 of its atom's shortest bond, so a change in that bond at the face changes the value by that alone.", "The cut breaks 35.1 Co–Co (2.46 to 2.84 Å) and 35.1 Co–Ga (2.46 to 2.84 Å) bonds per nm², for the two new faces together.", "The slab is bare and stoichiometric. A learned potential (PET-OMat) chose its cut and starting positions, from which r²SCAN relaxed it. A reconstruction may have been missed, and no other thickness was tried.", "The remaining notes are on the crystal's structure and ground state.", "r²SCAN puts the magnetic metals Cr, Fe and Co too low in energy beside many of their compounds, so one that has been made can seem unstable, most of all where that element is among its competing phases.", "r²SCAN can give a metal moments that are too large, or that the real one lacks, and can choose the wrong order."], "caution": "The crystal's structure or ground state is in some doubt; see the notes after the results.", "structure": {"cell": {"a": 5.674}, "sites": [["Co", "4a", 0, 0, 0], ["Co", "8c", 0.25, 0.25, 0.25], ["Ga", "4b", 0.5, 0.5, 0.5]], "relaxed_in": "r²SCAN", "starting_structure": "a calculated one from the Alexandria database", "slab": {"atoms": 24, "thickness_A": 12.0, "surface_cell": {"a": 4.01, "b": 5.67, "gamma": 90.0}}}, "values": {"surface_energy_J_per_m2": 1.9, "work_function_eV": 4.9, "tensile_surface_stress_averaged_over_directions_N_per_m": 2.8, "outer_atoms_move_out_from_slab_middle_A": {"Co": -0.07, "Ga": 0.17}, "moment_within_spheres_of_topmost_atoms_μB": {"Co": {"least": 1.71, "greatest": 2.03}}, "their_moment_within_spheres_in_the_crystal_μB": {"Co": {"least": 1.61, "greatest": 2.12}}}, "ground_state": {"method": "r²SCAN", "program": "dft", "energy_above_hull_meV_per_atom": 11, "magnetic_order": "ferromagnetic"}, "notes_on_the_results": {"notes": ["The remaining notes are on the crystal's structure and ground state.", "Learned potentials relaxed some other structures of this formula and put them higher, and DFT didn't calculate them, so one may still be lower."]}, "run_times": {"this_property": ["The learned potential PET-OMat, first guess at the structure, which DFT may not use (4 atoms): 13 s on 4 vCPUs (AMD EPYC).", "The learned potential PET-OMat, screening and relaxations of candidate slabs, 3 runs (at most 96 atoms): from 29 s (1 face) to 77 s (7 faces) on 16 vCPUs, summing to 2.3 min.", "r²SCAN relaxation in a fixed cell, 6 runs (spin-polarised, cell with vacuum): from 43 s (16 atoms, 81 k-points, 5 steps) to 3.6 min (32 atoms, 54 k-points, 5 steps) on 16 vCPUs (Intel Xeon), summing to 10 min.", "r²SCAN single point, 8 runs (spin-polarised): from 35 s (16 atoms, 196 k-points, cell with vacuum) to 4.0 min (32 atoms, 112 k-points, cell with vacuum) on 16 vCPUs (Intel Xeon), summing to 18 min.", "r²SCAN single point, 3 runs (4 atoms, spin-polarised): from 82 s (3,920 k-points) to 4.6 min (4,508 k-points) on 4 vCPUs (Intel Xeon), summing to 9.2 min.", "Together these used 8.8 vCPU-hours.", "These runs were for 6 cuts of its faces together."]}}